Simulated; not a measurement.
{"title": "S in place of C, by its depth in H-covered diamond(001)-2×1", "sort": "surface segregation", "process": "epitaxy on diamond from the vapour, or its doping, pretreatment or contamination", "equation": "S (deep) + C (shallow) → S (shallow) + C (deep)", "surface": "H-covered diamond(001)-2×1: rows of dimers, eight to a cell. Each dangling bond bears H.", "series": [{"series": "surface segregation, as the crystal changes (dopant: S; face: (001)-2×1; cover: H)", "what_changes": "the crystal", "here": "diamond"}, {"series": "surface segregation, as the dopant changes (crystal: diamond; face: (001)-2×1; cover: H)", "what_changes": "the dopant", "here": "S"}, {"series": "surface segregation, as the face changes (dopant: S; crystal: diamond; cover: H)", "what_changes": "the face", "here": "(001)-2×1"}, {"series": "surface segregation, as the cover changes (dopant: S; crystal: diamond; face: (001)-2×1)", "what_changes": "the cover", "here": "H"}], "method": {"slab": "The slab has 14 atomic layers, and was built at the bulk's r²SCAN+rVV10 lattice constants. Its lowest two layers are held, as is the underside's ending of H on dimers. The top's reconstruction and cover were chosen, and weren't tested against others. The dopant was relaxed from the lattice's sites, and from those with four neighbours in the lattice also with one bond stretched. No other form, such as an interstitial, was searched for. For this record DFT relaxed all but the 48 held atoms of the slab's 256 (C₂₂₃H₃₂S), in a periodic cell of 10.06 by 10.06 Å at 90° (1.01 nm²) that is 25 Å high.", "dft": "Plane-wave PAW DFT in our DFT code, with a cutoff of 510 eV (around which the plane waves fade out), a 2×2 mesh of k-points shifted from Γ by 0.5 and 0.5 of a step, Gaussian smearing of 0.02 eV and a dipole correction. Each gas is one molecule in a box, at the same cutoff. Structures were converged on r²SCAN+rVV10's own forces, to 0.03 eV/Å unless a doubt says otherwise, by our optimiser, in which a learned potential only chooses the next point. Each energy is then a single point with a search for lower electronic states, magnetic ones included. The values in HSE06-D3(BJ), rev-vdW-DF2, RPBE and ωB97M-V are such single points on r²SCAN+rVV10's structures, and not those methods' own minima or saddles. RPBE has no dispersion term, so can put a state that dispersion binds, as it does a large adsorbed molecule, far too high.", "search": "Each slab was relaxed by DFT from the built lattice, with no search for rebuilt forms, so a lower form may exist.", "warnings": "The optimiser's points go through the program's interface for dynamics, which can warn of a trajectory's energy whenever the search jumps to an unrelated structure. A real change of electronic state at a given structure shows against its single point, and is then listed as a doubt."}, "known_errors": ["This sort of step missed our check against measurements. Against 6 measured segregation enthalpies on Si(001) and Ge(001), r²SCAN+rVV10 was off by 0.29 eV on average (53% of their mean size), and too low in 4. On the same structures the error was 0.30 eV (53%) in HSE06-D3(BJ), 0.26 eV (47%) in rev-vdW-DF2, 0.28 eV (51%) in RPBE. Of 9 differences over 0.3 eV between those cases, r²SCAN+rVV10 had the right sign in 8, and was off by 0.39 eV (72%) on average. The references are all one laboratory's, from growth that may not have reached equilibrium, and no compound was checked.", "On our structures, mostly of non-metals, VASP's single points repeated 133 of r²SCAN+rVV10's barriers to 0.008 eV on average (1% of their mean size), and 159 reaction energies to 0.012 eV (1%). A finer k-mesh moved such values by under 0.01 eV on average (under 1%), and by 0.17 eV at most.", "Segregation energies can depend more on the k-mesh than that average, where the dopant gives a carrier. A dopant can also give its carrier to the surface's own states, and its energy then needn't have levelled off by the deep reference's layer.", "Energies are electronic ones, extrapolated to no smearing, with no zero-point, thermal or entropy terms and no spin–orbit coupling. They hold for this slab and coverage, and the slab's size wasn't varied for this case."], "doubts": ["Some of these results are doubtful; see the notes after them."], "values": [{"quantity": "segregation energy to the top atomic layer", "definition": "The neutral slab's energy with the S atom there, less that with it in the ninth atomic layer, so it's negative where the shallower site is favoured. There is one S atom to 101 Å² of the face, so neither state is the dilute bulk's. In a covered site the S atom starts bonded to that site's H.", "eV": {"r²SCAN+rVV10": -7.28, "HSE06-D3(BJ)": -7.27, "rev-vdW-DF2": -7.24, "RPBE": -7.2}, "agreement": "The slab's 3 methods with dispersion agree on the sign, and span 0.04 eV, or 1% of r²SCAN+rVV10's value. RPBE, without dispersion, has the same sign as r²SCAN+rVV10."}, {"quantity": "segregation energy to the second atomic layer", "definition": "As for the value before, at this site.", "eV": {"r²SCAN+rVV10": -5.23, "HSE06-D3(BJ)": -5.21, "rev-vdW-DF2": -5.18, "RPBE": -5.11}, "agreement": "The slab's 3 methods with dispersion agree on the sign, and span 0.05 eV, or 1% of r²SCAN+rVV10's value. RPBE, without dispersion, has the same sign as r²SCAN+rVV10."}, {"quantity": "segregation energy to the third atomic layer (between the dimer rows)"}, {"quantity": "segregation energy to the third atomic layer (under a dimer row)"}, {"quantity": "segregation energy to the fourth atomic layer (between the dimer rows)"}, {"quantity": "segregation energy to the fourth atomic layer (under a dimer row)"}, {"quantity": "segregation energy to the sixth atomic layer"}, {"quantity": "segregation energy to the top atomic layer, with that site's H gone to the gas as ½ H₂", "definition": "The energy of the slab with a bare S atom in its top layer and of half a H₂ molecule, less that of the wholly covered slab with the S atom in the ninth atomic layer.", "eV": {"r²SCAN+rVV10": -7.51, "HSE06-D3(BJ)": -7.4, "rev-vdW-DF2": -7.4, "RPBE": -7.52}, "agreement": "The slab's 3 methods with dispersion agree on the sign, and span 0.11 eV, or 1% of r²SCAN+rVV10's value. RPBE, without dispersion, has the same sign as r²SCAN+rVV10."}], "notes": ["HSE06-D3(BJ)'s values are less sure, since the program warned of the state “S in the fourth atomic layer (under a dimer row)”, the state “S in the sixth atomic layer” and the state “S in the ninth atomic layer” (density in vacuum, excitonic instability, gap may close).", "In HSE06-D3(BJ) the total moment of the state “S in the sixth atomic layer” doesn't fit the number of electrons, since levels are partly filled over the k-points. A state with a gap may lie lower in that method.", "rev-vdW-DF2's values are less sure, since the program warned of the state “S in the third atomic layer (between the dimer rows)”, the state “S in the fourth atomic layer (between the dimer rows)”, the state “S in the fourth atomic layer (under a dimer row)”, the state “S in the sixth atomic layer” and the state “S in the ninth atomic layer” (density in vacuum).", "RPBE's values are less sure, since the program warned of the state “S in the third atomic layer (between the dimer rows)”, the state “S in the fourth atomic layer (between the dimer rows)”, the state “S in the fourth atomic layer (under a dimer row)”, the state “S in the sixth atomic layer” and the state “S in the ninth atomic layer” (density in vacuum)."], "states": {"about": "All of these are r²SCAN+rVV10's, unless a key names another method. An atom's number is its place in the cell, and a bonded neighbour is any atom within about 1.3 times the sum of the covalent radii, which at a saddle can be a mere contact. Atoms' moments are Hirshfeld's. A slab's gap and edges are those of the whole thin slab at its k-points, surface states and underside included, so they aren't the material's own. Those points omit Γ, so they can overstate even the slab's gap, and serve only to compare states. Where a molecule has no bound empty level, its LUMO is a state of its box. The dipole is the whole cell's, and is positive where its positive end is on top.", "each": [{"state": "S in the top atomic layer", "formula": "C₂₂₃H₃₂S", "forms_relaxed_by_dft": 1, "bonded_neighbours_Å": {"S6": "H255 1.52, C26 1.87, C7 1.89, C22 1.96"}, "bader_charges_e": {"S6": 0.37}, "gap_eV": {"r²SCAN+rVV10": 2.75, "HSE06-D3(BJ)": 3.26}, "band_edges_from_the_vacuum_eV": {"r²SCAN+rVV10": {"highest_filled": -3.53, "lowest_empty": -0.78}, "HSE06-D3(BJ)": {"highest_filled": -3.87, "lowest_empty": -0.61}}, "dipole_e_Å": -0.11, "positions_Å": "S6 4.19 3.81 18.95; C7 6.02 3.75 18.47; C22 3.85 2.46 17.57; C26 3.83 5.11 17.66; H255 4.65 4.87 19.93"}, {"state": "S in the second atomic layer", "formula": "C₂₂₃H₃₂S", "forms_relaxed_by_dft": 2, "bonded_neighbours_Å": {"S22": "C6 1.77, C2 1.77, C38 1.88"}, "bader_charges_e": {"S22": 0.38}, "gap_eV": {"r²SCAN+rVV10": 1.8, "HSE06-D3(BJ)": 2.01}, "band_edges_from_the_vacuum_eV": {"r²SCAN+rVV10": {"highest_filled": -2.2, "lowest_empty": -0.4}, "HSE06-D3(BJ)": {"highest_filled": -2.46, "lowest_empty": -0.45}}, "dipole_e_Å": 0.14, "positions_Å": "C2 4.41 1.07 18.66; C6 4.41 3.97 18.66; S22 3.48 2.52 18.28; C38 2.36 2.52 16.77"}, {"state": "S in the third atomic layer (between the dimer rows)", "formula": "C₂₂₃H₃₂S", "forms_relaxed_by_dft": 2, "bonded_neighbours_Å": {"S38": "C21 1.70, C22 1.70, C50 1.79, C54 2.14"}, "bader_charges_e": {"S38": 0.49}, "gap_eV": {"r²SCAN+rVV10": 0.91, "HSE06-D3(BJ)": 1.16}, "band_edges_from_the_vacuum_eV": {"r²SCAN+rVV10": {"highest_filled": -1.32, "lowest_empty": -0.41}, "HSE06-D3(BJ)": {"highest_filled": -1.59, "lowest_empty": -0.43}}, "dipole_e_Å": 0.11, "positions_Å": "C21 0.90 2.54 17.73; C22 4.13 2.54 17.73; S38 2.52 2.24 17.29; C50 2.52 1.15 15.88; C54 2.52 3.83 15.86"}, {"state": "S in the third atomic layer (under a dimer row)", "formula": "C₂₂₃H₃₂S", "forms_relaxed_by_dft": 2, "bonded_neighbours_Å": {"S39": "C55 1.68, C51 1.68, C22 1.73"}, "bader_charges_e": {"S39": 0.52}, "gap_eV": {"r²SCAN+rVV10": 1.15, "HSE06-D3(BJ)": 1.32}, "band_edges_from_the_vacuum_eV": {"r²SCAN+rVV10": {"highest_filled": -1.82, "lowest_empty": -0.67}, "HSE06-D3(BJ)": {"highest_filled": -2.12, "lowest_empty": -0.81}}, "dipole_e_Å": -0.2, "positions_Å": "C22 3.77 2.52 17.73; S39 5.13 2.52 16.66; C51 5.00 1.15 15.69; C55 5.00 3.88 15.69"}, {"state": "S in the fourth atomic layer (between the dimer rows)", "formula": "C₂₂₃H₃₂S", "forms_relaxed_by_dft": 2, "bonded_neighbours_Å": {"S54": "C69 1.74, C70 1.76, C42 1.77, C38 1.83"}, "bader_charges_e": {"S54": 0.55}, "gap_eV": {"r²SCAN+rVV10": 0.45, "HSE06-D3(BJ)": 0.63}, "band_edges_from_the_vacuum_eV": {"r²SCAN+rVV10": {"highest_filled": -0.78, "lowest_empty": -0.32}, "HSE06-D3(BJ)": {"highest_filled": -1.03, "lowest_empty": -0.4}}, "dipole_e_Å": 0.09, "positions_Å": "C38 2.66 2.30 17.18; C42 2.50 5.05 16.91; S54 2.39 3.59 15.91; C69 1.14 3.90 14.75; C70 3.82 3.72 14.90"}, {"state": "S in the fourth atomic layer (under a dimer row)", "formula": "C₂₂₃H₃₂S", "forms_relaxed_by_dft": 2, "bonded_neighbours_Å": {"S55": "C39 1.68, C43 1.68, C71 1.70, C70 1.70"}, "bader_charges_e": {"S55": 0.69}, "moments_muB": {"cell": 0.0, "S55": -0.22}, "gap_eV": {"r²SCAN+rVV10": 0.2, "HSE06-D3(BJ)": 0.08}, "band_edges_from_the_vacuum_eV": {"r²SCAN+rVV10": {"highest_filled": -2.13, "lowest_empty": -1.93}}, "dipole_e_Å": -0.3, "positions_Å": "C39 5.03 2.27 16.65; C43 5.03 5.28 16.65; S55 5.03 3.77 15.90; C70 3.65 3.77 14.91; C71 6.42 3.77 14.91"}, {"state": "S in the sixth atomic layer", "formula": "C₂₂₃H₃₂S", "forms_relaxed_by_dft": 2, "bonded_neighbours_Å": {"S86": "C102 1.71, C70 1.72, C66 1.72, C103 1.73"}, "bader_charges_e": {"S86": 0.59}, "moments_muB": {"cell": 0.0, "S86": 0.26, "C103": 0.11}, "gap_eV": {"r²SCAN+rVV10": 0.18, "HSE06-D3(BJ)": 0.0}, "band_edges_from_the_vacuum_eV": {"r²SCAN+rVV10": {"highest_filled": -2.15, "lowest_empty": -1.97}}, "dipole_e_Å": -0.12, "positions_Å": "C66 3.77 1.20 15.03; C70 3.64 3.94 15.14; S86 3.83 2.62 14.06; C102 2.43 2.55 13.09; C103 5.17 2.42 12.99"}, {"state": "S in the ninth atomic layer", "formula": "C₂₂₃H₃₂S", "forms_relaxed_by_dft": 2, "bonded_neighbours_Å": {"S134": "C150 1.67, C154 1.67, C118 1.67, C119 1.86"}, "bader_charges_e": {"S134": 0.52}, "moments_muB": {"cell": 0.0, "S134": 0.33, "C119": 0.17}, "gap_eV": {"r²SCAN+rVV10": 0.04, "HSE06-D3(BJ)": 0.01}, "dipole_e_Å": 0.09, "positions_Å": "C118 2.38 3.77 12.40; C119 5.16 3.77 12.38; S134 3.65 3.77 11.30; C150 3.77 2.37 10.40; C154 3.77 5.17 10.40"}, {"state": "S in the top atomic layer, without that site's H", "formula": "C₂₂₃H₃₁S", "forms_relaxed_by_dft": 1, "bonded_neighbours_Å": {"S6": "C7 1.86, C22 1.88, C26 2.20"}, "bader_charges_e": {"S6": 0.03}, "moments_muB": {"cell": 1.0, "C26": 0.36, "S6": 0.29}, "gap_eV": {"r²SCAN+rVV10": 1.46, "HSE06-D3(BJ)": 1.96}, "band_edges_from_the_vacuum_eV": {"r²SCAN+rVV10": {"highest_filled": -2.19, "lowest_empty": -0.74}, "HSE06-D3(BJ)": {"highest_filled": -2.49, "lowest_empty": -0.53}}, "dipole_e_Å": -0.07, "positions_Å": "S6 4.27 3.62 19.05; C7 6.03 3.76 18.48; C22 3.85 2.43 17.66; C26 3.82 5.15 17.54"}, {"state": "H₂ in the gas", "formula": "H₂", "bonded_neighbours_Å": {"H1": "H2 0.74"}, "bader_charges_e": {"H1": 0.0}, "homo_lumo_gap_eV": {"r²SCAN+rVV10": 10.91, "HSE06-D3(BJ)": 11.48}}]}, "notes_on_the_results": {"doubts": ["In at least one state a carrier lies partly on the slab's held underside, so the energies may differ from a thick crystal's.", "In the state “S in the second atomic layer”, S22–C39 has opened to 2.30 Å, so the dopant doesn't have all of that site's bonds.", "In the state “S in the third atomic layer (under a dimer row)”, C23–S39 has opened to 2.31 Å, so the dopant doesn't have all of that site's bonds.", "The program warned of the electronic state or energy of the state “S in the fourth atomic layer (under a dimer row)” (density in vacuum).", "The program warned of the electronic state or energy of the state “S in the sixth atomic layer” (density in vacuum).", "The program warned of the electronic state or energy of the state “S in the ninth atomic layer” (density in vacuum)."]}, "run_times": ["r²SCAN+rVV10 relaxation in our DFT code, with the learned potential PET-MAD choosing the steps, 24 runs (255 to 256 atoms): 238 to 2,730 s each on 16 vCPUs (AMD EPYC, Intel Xeon).", "r²SCAN+rVV10 single point in our DFT code, with a search for lower electronic states, 24 runs (255 to 256 atoms): 133 to 5,908 s each on 16 vCPUs (AMD EPYC, Intel Xeon, Intel Xeon 6975P-C).", "r²SCAN+rVV10 relaxation of a molecule in our DFT code, with the learned potential PET-MAD choosing the steps (2 atoms): 15 s on 8 vCPUs (AMD EPYC).", "r²SCAN+rVV10 single point of a molecule in our DFT code, with a search for lower electronic states (2 atoms): 18 s on 8 vCPUs (AMD EPYC).", "rev-vdW-DF2 single point in our DFT code, with a search for lower electronic states, 9 runs (255 to 256 atoms): 152 to 2,375 s each on 16 vCPUs (AMD EPYC, Intel Xeon).", "RPBE single point in our DFT code, with a search for lower electronic states, 9 runs (255 to 256 atoms): 118 to 4,102 s each on 16 vCPUs (AMD EPYC, Intel Xeon).", "HSE06-D3(BJ) single point in our DFT code, with a search for lower electronic states, 9 runs (255 to 256 atoms): 24 to 73 s each on one H100.", "ωB97M-V single point in our DFT code, with a search for lower electronic states, 3 runs (255 to 256 atoms): 59 to 73 s each on one H100.", "rev-vdW-DF2 single point of a molecule in our DFT code, with a search for lower electronic states (2 atoms): 9 s on 8 vCPUs (AMD EPYC).", "RPBE single point of a molecule in our DFT code, with a search for lower electronic states (2 atoms): 6 s on 8 vCPUs (AMD EPYC).", "HSE06-D3(BJ) single point of a molecule in our DFT code, with a search for lower electronic states (2 atoms): 9 s on 8 vCPUs (AMD EPYC).", "ωB97M-V single point of a molecule in our DFT code, with a search for lower electronic states (2 atoms): 22 s on 8 vCPUs (AMD EPYC)."]}